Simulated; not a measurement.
{"formula": "PtGe", "space_group": "Pnma", "property": "phonon-limited electrical resistivity", "method": {"name": "Harmonic phonons and their coupling to the electrons by linear response in r²SCAN, without spin–orbit coupling, and then the Boltzmann equation, whose result our own script scales to the converged plasma energy", "program": "dft", "known_error": "In our tests it gave 0.35 to 1.6 times the measured resistivities of 37 compounds, and typically 0.85 times."}, "notes": ["The mesh of phonons stands for a supercell 11 Å wide. The electrons' smearing of 0.4 eV, with which the phonons were calculated, can hide a weak charge-density wave. For the sums over the Fermi surface, the phonons and their coupling were interpolated onto a much denser mesh.", "The resistivity that is given without an axis is the inverse of the conductivity's mean over directions, the mean free path is a mean too, and the plasma energy a root mean square.", "Spin–orbit coupling is left out, which may matter with Pt.", "In our tests on 20 superconductors, λ in r²SCAN was typically 1.5 times the value inferred from experiment."], "structure": {"cell": {"a": 5.777, "b": 3.712, "c": 6.125}, "sites": [["Pt", "4c", 0.003, 0.25, 0.1935], ["Ge", "4c", 0.3131, 0.25, 0.9129]], "relaxed_in": "r²SCAN", "starting_structure": "a measured one from the Crystallography Open Database"}, "values": {"resistivity_300K_microohm_cm": 22, "resistivity_by_axis_300K_microohm_cm": {"a": 27, "b": 17, "c": 24}, "resistivity_rise_300K_percent_per_K": 0.35, "resistivity_77K_microohm_cm": 4.5, "resistivity_of_8nm_wire_along_best_of_three_axes_300K_microohm_cm": 34, "current_weighted_mean_free_path_300K_nm": 8.9, "drude_lifetime_300K_fs": 11, "electronic_thermal_conductivity_by_wiedemann_franz_300K_W_per_m_K": 33, "plasma_energy_eV": 4.5, "plasma_energy_by_axis_eV": {"a": 4.4, "b": 5.0, "c": 4.3}, "root_mean_square_fermi_speed_1e6_m_per_s": 0.74, "states_of_both_spins_at_fermi_level_per_eV_per_atom": 0.23, "electron_phonon_coupling_lambda": 0.37, "transport_electron_phonon_coupling": 0.39, "phonon_energy_below_which_half_of_the_transport_coupling_lies_meV": 9.7, "phonon_energy_below_which_half_of_the_resistivity_at_77K_lies_meV": 9.1}, "ground_state": {"method": "r²SCAN", "program": "dft", "energy_above_hull_meV_per_atom": 0, "magnetic_order": "none"}, "notes_on_the_results": {"notes": ["In μΩ cm, the resistivity is 1207 times the transport coupling, λ_tr, over the square of the plasma energy in eV, times 0.98 for how fully 300 K excites the phonons, and times 0.98 for the rest: the current favours the states that scatter least, and the bands change within kT of the Fermi level. The rise with temperature and the value at 77 K are by Ziman's formula, which at 77 K lay 10 to 80% above the full Boltzmann equation in our tests.", "The wire is a square one along b, the best of three directions at right angles, whose walls scatter every electron diffusely. Wires in other directions may differ: in our two tests on cubic metals, they gave up to 7% more in NiAl, and about twice as much in ReO₃.", "The mean free path isn't scaled to the converged plasma energy, and its convergence with the mesh for the Fermi surface wasn't checked. With an eighth of the points on the mesh for the Fermi surface, the resistivity comes out within 1%, and the wire's differs by 3%. The full mesh's density of states is within 3% of the converged one. The phonons' own mesh wasn't refined. At q = (0, 0, 0.5), q = (0, 0.5, 0), q = (0, 0.5, 0.5), q = (0.5, 0, 0.5), q = (0.5, 0.5, 0) and q = (0.5, 0.5, 0.5) in the reciprocal axes of the cell that is given, where a distortion would double the primitive cell, the phonons are merely interpolated, so an instability there could be missed."]}, "run_times": {"this_property": ["r²SCAN single point, 2 runs (8 atoms): 6 s (72 k-points) and 19 s (648 k-points) on 4 vCPUs (AMD EPYC).", "r²SCAN relaxation (8 atoms, 300 k-points, 4 steps): 9 s on 16 vCPUs (AMD EPYC).", "r²SCAN DFPT electron–phonon coupling with its ground state, Boltzmann resistivity and Eliashberg equations (8 atoms, 324 k-points, 12-point q-mesh, 6,144-point fine k- and q-mesh): 52 min on 60 vCPUs (Intel Xeon).", "Together these used 52 vCPU-hours."]}}